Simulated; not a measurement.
{"formula": "BaSi6ON8", "space_group": "Imm2", "property": "point defect", "of": {"defect": "F on O's site"}, "method": {"name": "r²SCAN supercell at one k-point, searched from several starting structures in PBEsol, relaxed in VASP, given its energies by single points in our DFT code, corrected for its size, and set against HSE06's band edges", "program": "VASP 6.6.1 for the supercells' structures, with our DFT code for their energies, our DFT code for the band edges and the permittivity, and pydefect 0.10.1 for the correction", "known_error": "Twenty donors' levels were 0.15 eV from measured ones on average, but the seven deeper than 0.1 eV were 0.4 off and the worst 1.4; formation energies were 0.5 eV off for Schottky and Frenkel pairs, nearly all in halides, and a like calculation of neutral oxygen vacancies was 0.8 eV off. All those tests but the oxygen vacancies' had VASP's energies for the supercells, and not our DFT code's. The cells weren't relaxed again in our DFT code, which would usually change the energies only slightly. A capture's relaxation and emission peak are more sensitive to that."}, "notes": ["Charges from +1 to −3 were calculated, in a supercell of 64 atoms whose images lie 9.5 Å apart. There, at one mean-value k-point, away from Γ, VASP relaxed 16 defect structures with PBEsol, and then, with r²SCAN, the best at each charge that the defect held. A relaxation stops, often at its first step in the second functional, once it is predicted to gain under 4 meV more in the first or 8 meV in the second, and that gain is counted. One that runs out of steps may have up to 50 meV left. The size correction (after Kumagai and Oba) uses a static permittivity of 11.3 to 11.9 by axis.", "The remaining notes are on the crystal's structure and ground state.", "The gap in r²SCAN is typically 20 to 30% too narrow, by our tests."], "caution": "Some of these results are doubtful; see the notes after them.", "structure": {"cell": {"a": 8.12, "b": 9.717, "c": 4.841}, "sites": [["Ba", "2a", 0, 0, 0], ["Si", "4d", 0, 0.339, 0.4615], ["Si", "8e", 0.1959, 0.3406, 0.9653], ["O", "2b", 0, 0.5, 0.379], ["N", "4c", 0.2282, 0, 0.4356], ["N", "4d", 0, 0.3121, 0.8111], ["N", "8e", 0.1747, 0.2776, 0.3037]], "relaxed_in": "r²SCAN", "starting_structure": "a calculated one from the Materials Project"}, "values": {"host_band_gap_eV": 5.62, "stable_charges": [1, -1], "further_charges_may_be_stable": true, "transition_levels": [{"charges": "+1/-1", "above_valence_band_eV": 3.49, "below_conduction_band_eV": 2.13}], "formation_energy_with_fermi_level_at_valence_band_top_eV": {"+1": -0.62, "0": 3.15, "-1": 6.37}, "formation_energy_with_fermi_level_in_mid_gap_eV": 2.19, "growth_for_these_energies": {"favours_the_defect": "most", "chemical_potentials_from_elements_at_0_K_eV": {"F": -5.36, "O": -4.93}, "in_equilibrium_with": ["solid Si₃N₄ from the Materials Project", "solid BaF₂ from the Materials Project", "solid BaSi₆N₈ from the Materials Project"]}, "capture_of_a_carrier": {"charge_before": -1, "captures": "hole", "zero_phonon_line_eV": 3.22, "relaxation_energy_eV": 2.31, "mean_phonon_energy_meV": 31, "huang_rhys_factor": 75.1, "classical_barrier_to_nonradiative_capture_eV": 0.09, "emission_peak_if_radiative_eV": 0.91, "emission_width_at_300_K_eV": 0.86}}, "ground_state": {"method": "r²SCAN", "program": "our DFT code", "energy_above_hull_meV_per_atom": 0, "magnetic_order": "none"}, "notes_on_the_results": {"notes": ["Aligned by the mean electrostatic potential, HSE06's valence-band top lies 0.66 eV below r²SCAN's, and its conduction-band bottom 0.19 eV above r²SCAN's, whose gap is 4.77 eV with the supercell's settings. Unless it is said below, a deep level stays put while those edges move, so its depth changes by that edge's shift.", "The formation energies and levels are from single points in our DFT code with r²SCAN, at the same k-point, on the structures that VASP relaxed: the perfect cell's and the defect's at charges of +1, 0, −1, −2 and −3. The elements' energies are our DFT code's too, as the chemical potentials are. The structures, the spins, the orbitals that decide which states count and the relaxation that follows a capture are VASP's. So are r²SCAN's own gap and band edges above, and the energy by which the perfect crystal traps a carrier, which therefore compares only roughly with the energies here.", "The level (+1/−1) takes more than one electron at once (negative U), and there the charge 0 lies 0.27 eV higher.", "At a charge of +1, it has 2 Si at 1.76 Å, where O had 2 Si at 1.61 Å. At a charge of −1, it has 6 Si at 2.10 to 2.33 Å and 4 N at 2.44 to 2.52 Å, where O had 2 Si at 1.61 Å, and lies 1.3 Å off the site. At a charge of −3, it has 4 Si at 2.30 to 2.45 Å and 8 N at 2.56 to 2.71 Å, where O had 2 Si at 1.61 Å and 4 N at 2.61 Å (of which 2 Si are now 2.87 to 3.01 Å away), and lies 1.0 Å off the site, and 2 Si atoms have moved 1.0 Å away from the defect's site.", "At a charge of −1 the defect can capture a hole from the valence-band top, which frees 3.22 eV. The atoms then move, by 8.6 amu^½ Å in mass-weighted distance, and give 2.31 eV to phonons, so the emission peaks at 0.91 eV. Of that relaxation, 0.30 eV is the correction for the cell's size, mostly for the ions' polarisation beyond it. The motion and its forces are only those within the cell. By the forces that set off that motion, the phonons' mean energy is 31 meV, and so the Huang–Rhys factor is 75. That makes the band 0.63 eV wide at half its height in the cold, and 0.86 eV at 300 K. The two states' parabolas cross 0.09 eV up, which is the classical barrier to capture without light. Any error in HSE06's gap passes into these energies. This capture is at the level (0/−1), 3.22 eV above the valence-band top and 2.40 eV below the conduction-band bottom. That isn't among the levels above, since the state at a charge of 0 misses being stable by 0.27 eV where it comes nearest. In that state, with one unpaired electron and 42% of the atoms' spin on one Si, it has 1 Si at 1.62 Å, where O had 2 Si at 1.61 Å (of which 1 Si is now 2.40 Å away), and one Si atom has moved 0.7 Å away from the defect's site. Stiff modes rule the phonons' mean energy, so the Huang–Rhys factor is a lower bound. The hole is taken from its band's edge, though by this method it first traps itself in this crystal, by 0.46 eV, which would lower the zero-phonon line by as much. In our tests in GaN, this method's emission peaks were 0.15 to 0.9 eV too low.", "At a charge of −3, but for the move of the conduction-band bottom to HSE06's, electrons are bound hardly more deeply than in the perfect crystal, if at all, and may lie on the host. So that charge isn't counted. Whether a charge more negative than −1 is stable isn't known, since that turns on an energy that this method can't give.", "These numbers aren't settled, and are only for information. With the Fermi level at the valence-band top, the formation energy came out at 11.76 eV at a charge of −2 and 17.06 eV at −3. Counted from the valence-band top, the runs put the level (−1/−3) at 5.35 eV.", "F₂, N₂ and O₂ are taken as no richer than at 1000 K and 1 bar, and all else is at 0 K. With the Fermi level less than 0.62 eV above the valence-band top its energy is below zero, so it would form until it had pushed the Fermi level back.", "Only the nearest neighbours are listed, so longer bonds may be left out. HSE06 often makes so wide a gap too narrow, by a few tenths of an eV or, in the widest, by over 2 eV, so levels may lie further from one edge or both than is given, and one just inside the true gap may be missed. The edges' error also passes into the formation energies of charged states, and of those with a shallow or localised carrier."]}, "run_times": {"this_property": ["Our DFT code, r²SCAN single point, 7 runs: from 7 s (16 atoms, 45 k-points) to 79 s (64 atoms, 1 k-point, spin-polarised) on 4 vCPUs, summing to 3.7 min.", "Our DFT code, HSE06 single point with band energies (16 atoms, 32 k-points, bands at 3 k-points): 35 s on 16 vCPUs (AMD EPYC).", "Our DFT code, r²SCAN single point with band energies (16 atoms, 108 k-points, bands at 4 k-points): 18 s on 4 vCPUs (AMD EPYC).", "Our DFT code, r²SCAN DFPT Γ-point phonons, permittivity and Born charges with their ground state (16 atoms, 45 k-points, further k-points of its own for the field's response): 31 s on 16 vCPUs (AMD EPYC).", "pydefect, finite-size charge corrections, 18 runs: 1 to 3 s each on 4 vCPUs (AMD EPYC), summing to 34 s.", "Its runs, timed or not, include those on the perfect crystal, and any on an element, but not those behind its hull of competing phases."]}}